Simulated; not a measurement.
{"formula": "Rb2NiPu3O12", "space_group": "R-3m", "property": "band gap", "method": {"name": "HSE06, without phonons or spin–orbit coupling", "program": "dft", "known_error": "We have no test on such magnets, and in our tests on four magnetic dioxides of actinides HSE06 missed the measured gap by 0.3 eV on average."}, "notes": ["Spin–orbit coupling, which is left out, splits a partly filled f shell, and may change this gap markedly.", "Coordinates of k are in the reciprocal axes of the conventional cell.", "The remaining notes are on the crystal's structure and ground state.", "A partly filled 5f shell has several states in r²SCAN, and a calculation can end in one that is up to 0.1 eV per atom above the lowest, with another gap and another ranking of the magnetic orders.", "r²SCAN puts the filled 5f levels of plutonium too high and the empty ones too low, so the real gap may be much wider than r²SCAN's, as it was by 1.5 to 2 eV in our tests of three dioxides.", "r²SCAN can choose the wrong magnetic order, or give one to a crystal that really has none."], "caution": "The crystal's structure or ground state is in some doubt; see the notes after the results.", "values": {"band_gap_eV": 2.17, "gap_type": "direct", "valence_top_at": "zone-boundary point k = (0.5, 0, 0.5)", "conduction_bottom_at": "zone-boundary point k = (0.5, 0, 0.5)", "least_direct_gap_eV": 2.17, "band_gap_with_spin_orbit_eV": null}, "structure": {"cell": {"a": 7.774, "c": 17.101}, "sites": [["Rb", "6c", 0, 0, 0.373], ["Ni", "3a", 0, 0, 0], ["Pu", "9d", 0.5, 0, 0.5], ["O", "18h", 0.1236, 0.8764, 0.9364], ["O", "18h", 0.1304, 0.8696, 0.1966]], "relaxed_in": "r²SCAN", "starting_structure": "a calculated one from the Alexandria database"}, "ground_state": {"method": "r²SCAN", "program": "dft", "energy_above_hull_meV_per_atom": 67, "band_gap_eV": 0.79, "band_gap_with_spin_orbit_eV": 0.63, "magnetic_order": "ferromagnetic"}, "notes_on_the_results": {"notes": ["Both edges belong to the majority spin.", "The conduction bands are as low at the zone-boundary point k = (0, 0, 1.5), to within 0.01 eV.", "HSE06 with spin–orbit coupling isn't set up here for magnets. The change that the coupling makes in r²SCAN would leave a gap of 2.01 eV, but what it does to this partly filled shell there needn't hold in HSE06.", "The remaining notes are on the crystal's structure and ground state.", "The ground state's moments on plutonium are the spins alone, without the orbital moments that spin–orbit coupling brings. The real moments on plutonium, and their order, may be quite different, or they may vanish.", "A distortion to a lower symmetry strains the crystal by up to 1.3% and shifts atoms by up to 0.08 Å, which is averaged out in the structure that is given."]}, "run_times": {"this_property": ["HSE06 single point with band energies, 2 runs (18 atoms, 3×3×3 k-mesh, bands at 5 k-points, spin-polarised): 7.6 to 9.5 min each on 16 vCPUs (Intel Xeon).", "PBEsol+U single point, 2 runs (18 atoms, 2×2×2 k-mesh, spin-polarised): 19 to 21 s each on 4 vCPUs (Intel Xeon).", "PBEsol+U search for the lowest filling of the orbitals (18 atoms, 2×2×2 k-mesh, spin-polarised, light settings): 1.7 min on 4 vCPUs (Intel Xeon).", "Together these used 4.7 vCPU-hours."]}}